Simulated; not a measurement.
{"formula": "NH4CuWSe4", "space_group": "P1", "property": "relaxed structure and formation energy", "method": {"name": "r²SCAN+rVV10", "program": "dft", "known_error": "On molecular and organic crystals with hydrogen in our tests, none with a Hubbard U, it put 14 formation energies 0.1 eV per atom below their measured enthalpies, and made volumes 5% too small, on average. Its competing phases and elements may have used any of our builds. Put on one zero, their energies agreed within 0.13 meV per atom in nine of ten, but about one magnetic run in fifty ended in another state."}, "notes": ["A learned potential took the relaxation's first steps, and DFT finished it. No distortion of lower symmetry was looked for, except any that an order of spins or orbitals brings, so the crystal may be unstable against one.", "The values with spin–orbit coupling rest on a further run, with no atom moved. All the others leave it out.", "The hull is built from a list of measured and predicted phases of these elements, in the same method. Most of those were relaxed by a learned potential and then loosely by DFT, which in a few left the potential's cell as it was.", "In our tests the cohesive energies of 22 transition metals missed by 0.4 eV per atom on average, and a compound carries its elements' errors in proportion.", "The formation energy leaves out zero-point energy, which matters with so much hydrogen, and in our tests those of compounds rich in N–H bonds lay 0.06 to 0.19 eV per atom below their measured enthalpies.", "A label such as H1 counts that element's sites, in the structure's order.", "Our list of phases has no other structure of this formula, so none was compared.", "r²SCAN+rVV10 puts Cu's and Ag's filled d levels too high, so such a compound's gap is typically 0.6 to 1.1 eV too narrow, and can close."], "values": {"formation_energy_eV_per_atom": -0.383, "energy_above_hull_meV_per_atom": 0, "cohesive_energy_eV_per_atom": 3.79, "band_gap_eV": 1.2, "gap_is_direct": false, "least_direct_gap_eV": 1.65, "density_g_per_cm3": 5.07, "volume_Å3_per_atom": 17.3, "magnetic_order": "none", "formation_energy_with_spin_orbit_eV_per_atom": -0.379, "band_gap_with_spin_orbit_eV": 1.17, "least_direct_gap_with_spin_orbit_eV": 1.62, "dimensions_of_bonding": 1, "is_polar": true, "nearest_neighbours_Å": {"N–H": 1.02, "W–Se": 2.33, "Cu–Se": 2.4}, "neighbours": {"N": "4 H (1 at 1.02 and 3 at 1.03 Å)", "H1, H2 and H3": "1 N at 1.03 Å, facing 1 Se at 2.51 to 2.75 Å (N–H···Se 166 to 169°)", "H4": "1 N at 1.02 Å, facing 1 Se at 2.85 Å (N–H···Se 168°)", "Cu": "4 Se (1 at 2.40, 2 at 2.41 and 1 at 2.42 Å) and 2 W at 2.77 Å [CuSe₄ tetrahedron]", "W": "4 Se (2 at 2.33, 1 at 2.34 and 1 at 2.35 Å) and 2 Cu at 2.77 Å [WSe₄ tetrahedron]", "Se1, Se2, Se3 and Se4": "1 W at 2.33 to 2.35 Å and 1 Cu at 2.40 to 2.42 Å (W–Se–Cu 71 to 72°)"}, "lowest_mixture_of_other_formulas": [{"formula": "(NH4)2WSe4", "space_group": "Pnma", "share_of_atoms": 0.682, "formation_energy_eV_per_atom": -0.385, "structure_is_by_analogy": true}, {"formula": "CuSe", "space_group": "P-3m1", "share_of_atoms": 0.182, "formation_energy_eV_per_atom": -0.189, "structure_is_from": "our own calculations"}, {"formula": "WSe2", "space_group": "P6_3/mmc", "share_of_atoms": 0.136, "formation_energy_eV_per_atom": -0.614, "structure_is_from": "the Materials Project"}], "energy_above_that_mixture_meV_per_atom": -2}, "structure": {"cell": {"a": 5.543, "b": 6.445, "c": 6.51, "alpha": 81.28, "beta": 64.89, "gamma": 64.72}, "sites": [["N", "1a", 0, 0, 0], ["H", "1a", 0.0264, 0.8452, 0.079], ["H", "1a", 0.0703, 0.0914, 0.061], ["H", "1a", 0.1193, 0.9682, 0.8269], ["H", "1a", 0.7841, 0.0942, 0.0322], ["Cu", "1a", 0.2478, 0.5054, 0.5001], ["W", "1a", 0.7472, 0.5057, 0.5009], ["Se", "1a", 0.1913, 0.4157, 0.18], ["Se", "1a", 0.3886, 0.8238, 0.4212], ["Se", "1a", 0.6247, 0.19, 0.5822], ["Se", "1a", 0.7836, 0.5964, 0.817]], "relaxed_in": "r²SCAN+rVV10", "before_relaxation": {"source": "a calculated one from the Open Quantum Materials Database", "space_group": "P1", "cell": {"a": 5.603, "b": 6.577, "c": 6.695, "alpha": 83.45, "beta": 65.31, "gamma": 65.32}, "sites": [["N", "1a", 0, 0, 0], ["H", "1a", 0.028, 0.8496, 0.0767], ["H", "1a", 0.0655, 0.0958, 0.0613], ["H", "1a", 0.121, 0.9634, 0.8296], ["H", "1a", 0.7842, 0.09, 0.0323], ["Cu", "1a", 0.2401, 0.5194, 0.4939], ["W", "1a", 0.7386, 0.5203, 0.4965], ["Se", "1a", 0.1777, 0.4325, 0.1777], ["Se", "1a", 0.3742, 0.8354, 0.4355], ["Se", "1a", 0.6178, 0.21, 0.5661], ["Se", "1a", 0.7804, 0.6063, 0.8079]]}}, "notes_on_the_results": {"notes": ["Through its 4 Se, Cu shares edges with 2 W. Through its 4 Se, W shares edges with 2 Cu. That count leaves out N.", "The strongest bonds, judged by their lengths, form chains and separate NH₄ groups, and the shortest contact between those is H–Se at 2.51 Å. Between atoms other than H it is N–Se at 3.53 Å.", "The formation energy is relative to N₂ molecules, H₂ molecules, fcc Cu, bcc W and trigonal Se.", "No moments survive from a start with parallel spins.", "The band gap is indirect, from the zone-boundary point k = (0.5, 0.5, 0) to the zone-boundary point k = (0, 0.5, −0.5). The least direct gap lies at the zone-boundary point k = (0.5, 0.5, 0). Here k is in the reciprocal axes of the conventional cell."]}, "run_times": {"relaxation_and_ground_state": ["The learned potential PET-MAD, first guess at the structure, which DFT may not use (11 atoms): 19 s on 4 vCPUs (AMD EPYC).", "r²SCAN+rVV10 single point (11 atoms, 48 k-points, spin-polarised): 22 s on 16 vCPUs (Intel Xeon).", "r²SCAN+rVV10 single point (11 atoms, 36 k-points): 10 s on 4 vCPUs (AMD EPYC).", "r²SCAN+rVV10 relaxation, 2 runs (11 atoms): 15 s (48 k-points, 8 steps) and 18 s (252 k-points, 2 steps) on 16 vCPUs (AMD EPYC).", "r²SCAN+rVV10 single point with band energies, 3 runs (11 atoms, 4×4×4 k-mesh): from 6 s (bands at 30 k-points) to 10 s (bands at 59 k-points) on 16 vCPUs (AMD EPYC), summing to 26 s.", "r²SCAN+rVV10+SOC single point with band energies (11 atoms, 36 k-points, bands at 14 k-points): 10 s on 16 vCPUs (AMD EPYC).", "Together these used 26 vCPU-minutes."]}}